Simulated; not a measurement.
{"formula": "AgNbO3", "space_group": "Pbcm", "property": "the gap in a hybrid made for molecules, with unscreened exchange at long range", "method": {"name": "a long-range corrected hybrid, starting from the crystal as relaxed in r²SCAN", "program": "dft", "settings": {"hybrid": "CAM-B3LYP"}, "run_in": "CAM-B3LYP", "as_run": ["The DFT code calculated the crystal as relaxed in r²SCAN, with no atom moved, in CAM-B3LYP, which has 19% exact exchange at short range and 65% at long range, with parameters fitted to molecules."], "in_general": "CAM-B3LYP (Yanai et al., 2004) and LC-ωPBE (Vydrov and Scuseria, 2006) lack a crystal's screening. Spin–orbit coupling and zero-point motion are left out. Allowing for those, in our tests CAM-B3LYP's gaps were 1 to 3 eV too wide in semiconductors and main-group oxides, and LC-ωPBE's 4 to 5, reaching 5 and 7 with partly filled d shells. CAM-B3LYP was within about 1 eV in alkali halides and alkaline-earth fluorides. The DFT code gives the levels and the moments. Our own scripts find the band edges, taking levels between the k-mesh's points from a like hybrid of shorter range."}, "notes": ["The DFT code calculated the crystal as relaxed in r²SCAN, with no atom moved, in CAM-B3LYP, which has 19% exact exchange at short range and 65% at long range, with parameters fitted to molecules."], "values": {"band_gap_by_CAM-B3LYP_in_eV": 6.26}, "structure": {"cell": {"a": 5.575, "b": 5.639, "c": 15.579}, "sites": [["Ag", "4c", 0.2414, 0.25, 0], ["Ag", "4d", 0.2377, 0.2201, 0.25], ["Nb", "8e", 0.2565, 0.7182, 0.125], ["O", "4c", 0.8088, 0.25, 0], ["O", "4d", 0.3052, 0.7714, 0.25], ["O", "8e", 0.0415, 0.034, 0.6398], ["O", "8e", 0.461, 0.0413, 0.1102]], "relaxed_in": "r²SCAN", "starting_structure": "a measured one from the Crystallography Open Database"}, "notes_on_the_results": {"notes": ["Band gap (CAM-B3LYP): 6.26 eV, indirect, from a point near k = (0.45, 0.15, 0) to the zone-boundary point k = (0.5, 0.5, 0). The least direct gap is 6.31 eV, at a point near k = (0.5, 0.47, 0). r²SCAN's own gap is 2.09 eV, and its least direct gap is 2.13 eV. Here k is in the reciprocal axes of the conventional cell."]}, "run_times": {"this_calculation": ["CAM-B3LYP single point (40 atoms, 18 k-points): 2.2 min on 16 vCPUs (AMD EPYC).", "The DFT code, double-range-separated hybrid single point with band energies (40 atoms, 18 k-points, bands at 11 k-points): 27 min on 16 vCPUs (Intel Xeon).", "Together these used 7.7 vCPU-hours."]}}